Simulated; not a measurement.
{"material": "amorphous Zr₅₇Si₃₀W₁₃", "family": "amorphous metals", "design": {"base": "Zr", "second": "Si", "second_percent": 30, "third": "W", "third_percent": 13, "fourth": null, "fourth_percent": 0}, "nominal_atomic_percent": {"Si": 30.0, "W": 13.0, "Zr": 57.0}, "method": "One cell of this glass, which learned potentials quenched from the melt and DFT then relaxed. One cell's values scatter about the glass's. So fast a quench leaves more disorder than a real glass has, and the composition may really crystallise or unmix. VASP then calculated the cells in r²SCAN at one k-point, without spin. A cell counts as relaxed if no force is over 0.15 eV/Å. For the moduli, our DFT code relaxed the atoms of this cell further, to a tolerance of 0.01 eV/Å, in r²SCAN at one k-point, at VASP's volume and with spin treated as in VASP. Atoms moved by up to 0.24 Å, so the moduli are of a slightly different structure from the other values'. Our DFT code then relaxed the atoms again under each of six strains, at ±1%. A cell gives no moduli if an atom then moves by over 0.15 Å. One k-point is coarse for a metal, so a finer mesh could move the moduli either way. The moduli are Voigt's averages, an upper bound. Neighbours are counted within the mean of their solid-angle shells, and their means are over the atoms. The mean bond length averages each kind of bond's median. The formation energy is from the elements' crystals and molecules, whose runs had their own cutoff and k-meshes, with no correction.", "check_against_measurements": {"summary": "Against measurements on amorphous metals, this method's mean error, and its root-mean-square error in a change, were: density 3% high and 9% (31 cases); Young's modulus 9% low and 17% (58 cases, and 2 with no value). Over amorphous materials of all sorts, they were 1% high and 2% for 50 bond lengths, and 1% high and 13% for 53 coordination numbers. No formation energy or thermal conductivity was compared. Magnetisations were compared almost only for alloys rich in Fe, Co and Ni. The spins start parallel, so a dilute alloy can keep a moment here and really be no ferromagnet, as Co₄₅Y₅₅ did, with 0.12 T. Moduli for which DFT relaxed the atoms under strain, as here, weren't compared with measurements. In those that were, a learned potential proposed how the atoms shift, which relaxes them less fully, and so gives stiffer values. So this record's method is probably further below measured moduli, on average, than that comparison shows.", "properties": {"density": {"bar": "missed, with an error in a change of 9%, against a bar of 5.5% and 80% for predicting no change", "least_change_taken_as_resolved": "10%"}, "Young's modulus": {"bar": "unchecked", "least_change_taken_as_resolved": "22%"}}}, "atoms_in_the_cell": {"Si": 30, "W": 13, "Zr": 57}, "density_g_per_cm3": 7.229, "youngs_modulus_gpa": 121.543, "mean_coordination": 11.96, "mean_bond_length_angstrom": 3.022, "formation_energy_ev_per_atom": -0.422, "bulk_modulus_gpa": 125.475, "shear_modulus_gpa": 45.401, "failures": [], "structure_from_the_learned_potential": {"cubic_cell_side_angstrom": 12.45, "positions_angstrom": {"Si": [[11.818, 10.427, 12.198], [5.19, 0.535, 2.412], [3.966, 5.507, 2.195], [0.975, 1.53, 4.72], [12.213, 2.508, 2.661], [3.644, 4.948, 7.628], [10.401, 7.706, 2.598], [4.41, 11.194, 5.751], [6.181, 2.32, 3.749], [9.728, 1.946, 6.231], [11.11, 10.843, 5.239], [9.47, 1.949, 11.826], [0.036, 6.688, 10.973], [4.396, 10.252, 12.083], [1.998, 9.148, 2.99], [8.137, 12.238, 8.848], [1.823, 6.707, 2.934], [9.148, 5.526, 2.499], [5.871, 3.129, 12.354], [6.834, 4.839, 6.426], [0.433, 10.405, 6.978], [2.235, 9.812, 8.582], [8.399, 3.761, 9.557], [11.911, 3.378, 8.26], [7.931, 9.239, 11.39], [6.35, 9.005, 3.04], [9.327, 11.75, 1.722], [3.674, 6.161, 10.694], [11.939, 5.524, 7.2], [1.76, 0.554, 11.809]], "W": [[10.04, 7.343, 7.96], [10.733, 5.476, 9.617], [5.041, 6.851, 6.635], [10.05, 3.285, 1.615], [5.343, 5.623, 12.444], [4.714, 9.742, 8.085], [9.463, 8.997, 6.229], [5.862, 12.028, 7.738], [7.564, 7.07, 7.387], [3.365, 7.45, 8.505], [10.481, 10.566, 8.096], [9.724, 9.341, 0.77], [6.273, 11.221, 10.415]], "Zr": [[1.935, 10.699, 0.664], [4.375, 7.349, 4.03], [7.197, 2.119, 7.209], [11.67, 3.579, 5.19], [3.885, 1.274, 4.879], [8.965, 9.783, 3.631], [0.272, 8.086, 1.017], [3.882, 7.985, 1.055], [2.737, 9.023, 6.013], [7.838, 9.583, 8.679], [11.814, 10.566, 2.489], [3.486, 11.755, 9.999], [10.645, 8.732, 10.469], [8.59, 3.472, 4.308], [1.873, 3.086, 6.782], [1.849, 6.075, 5.875], [2.089, 8.491, 10.876], [3.574, 3.361, 10.929], [6.904, 1.572, 10.433], [5.517, 8.205, 10.607], [10.345, 6.402, 0.149], [1.464, 5.143, 9.306], [10.577, 0.688, 3.824], [11.616, 3.789, 11.45], [8.812, 11.843, 6.328], [4.372, 2.167, 8.252], [4.205, 10.646, 3.061], [6.839, 10.798, 0.964], [10.33, 6.42, 5.148], [4.684, 4.295, 5.07], [4.51, 0.598, 12.351], [8.174, 4.407, 12.138], [1.428, 11.347, 4.614], [1.196, 1.774, 9.545], [12.347, 8.423, 4.679], [7.705, 1.563, 1.434], [6.808, 12.171, 4.338], [0.228, 11.309, 9.774], [5.891, 4.936, 9.168], [4.148, 2.966, 1.855], [11.994, 0.61, 6.91], [8.196, 6.655, 10.206], [2.05, 0.736, 2.259], [6.391, 9.402, 5.779], [0.302, 7.928, 8.171], [1.335, 2.92, 0.565], [9.335, 4.526, 7.26], [7.471, 7.476, 1.055], [11.954, 5.321, 2.577], [9.269, 11.605, 11.233], [1.922, 5.565, 0.293], [7.429, 6.766, 4.507], [10.108, 1.578, 9.177], [11.611, 0.677, 0.502], [2.012, 3.912, 3.593], [6.608, 4.656, 2.299], [2.52, 12.285, 7.353]]}}, "structure_relaxed_by_dft": {"cubic_cell_side_angstrom": 12.465, "positions_angstrom": {"Si": [[11.779, 10.487, 12.235], [5.21, 0.5, 2.471], [3.96, 5.466, 2.157], [1.033, 1.511, 4.792], [12.252, 2.5, 2.727], [3.671, 4.951, 7.631], [10.49, 7.796, 2.623], [4.394, 11.192, 5.721], [6.178, 2.324, 3.737], [9.725, 1.967, 6.264], [11.078, 10.892, 5.228], [9.499, 1.94, 11.857], [0.055, 6.726, 10.96], [4.409, 10.254, 12.122], [1.957, 9.167, 2.991], [8.053, 12.286, 8.902], [1.772, 6.749, 3.005], [9.153, 5.521, 2.474], [5.902, 3.108, 12.411], [6.78, 4.824, 6.507], [0.531, 10.403, 6.946], [2.271, 9.847, 8.585], [8.389, 3.795, 9.57], [11.951, 3.393, 8.288], [7.942, 9.282, 11.341], [6.403, 8.944, 3.01], [9.442, 11.749, 1.605], [3.666, 6.202, 10.781], [11.967, 5.563, 7.178], [1.826, 0.621, 11.866]], "W": [[10.056, 7.366, 7.903], [10.761, 5.533, 9.614], [4.996, 6.896, 6.665], [10.052, 3.242, 1.686], [5.366, 5.563, 12.451], [4.7, 9.743, 8.093], [9.346, 8.931, 6.08], [5.84, 12.044, 7.726], [7.552, 7.07, 7.375], [3.377, 7.457, 8.559], [10.67, 10.267, 7.869], [9.699, 9.281, 0.717], [6.28, 11.228, 10.459]], "Zr": [[1.934, 10.718, 0.689], [4.435, 7.294, 3.972], [7.205, 2.159, 7.31], [11.682, 3.554, 5.216], [3.897, 1.332, 4.947], [8.943, 9.897, 3.556], [0.26, 8.121, 1.019], [3.751, 7.942, 1.004], [2.765, 8.993, 5.995], [7.868, 9.586, 8.636], [11.822, 10.596, 2.502], [3.503, 11.825, 9.988], [10.688, 8.743, 10.482], [8.581, 3.47, 4.311], [1.871, 3.107, 6.803], [1.882, 6.077, 5.878], [2.108, 8.52, 10.89], [3.58, 3.363, 11.012], [6.89, 1.592, 10.464], [5.541, 8.229, 10.607], [10.406, 6.387, 0.157], [1.515, 5.158, 9.33], [10.515, 0.714, 3.814], [11.63, 3.732, 11.37], [8.845, 11.878, 6.417], [4.366, 2.187, 8.274], [4.257, 10.589, 3.013], [6.905, 10.826, 0.942], [10.283, 6.389, 5.105], [4.706, 4.344, 5.029], [4.581, 0.569, 12.381], [8.232, 4.405, 12.166], [1.485, 11.34, 4.577], [1.177, 1.749, 9.562], [12.271, 8.484, 4.771], [7.74, 1.538, 1.46], [6.792, 12.251, 4.494], [0.227, 11.293, 9.761], [5.891, 4.972, 9.254], [4.148, 2.908, 1.879], [12.006, 0.605, 6.958], [8.235, 6.713, 10.223], [2.047, 0.769, 2.291], [6.353, 9.404, 5.748], [0.349, 7.938, 8.219], [1.288, 2.985, 0.607], [9.327, 4.583, 7.263], [7.449, 7.42, 0.989], [11.932, 5.321, 2.63], [9.297, 11.676, 11.247], [1.847, 5.573, 0.325], [7.429, 6.747, 4.505], [10.055, 1.626, 9.137], [11.673, 0.749, 0.563], [2.002, 3.921, 3.635], [6.639, 4.638, 2.29], [2.508, 12.35, 7.309]]}}, "run_times": ["tight r²SCAN relaxation in our DFT code, 6 runs (100 atoms): 30 to 115 s each on 16 vCPUs (AMD EPYC, Intel Xeon).", "r²SCAN relaxations in our DFT code at a strain of each sign, 25 runs (100 atoms): 46 to 215 s each on 16 vCPUs (AMD EPYC, Intel Xeon)."]}